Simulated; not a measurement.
{"formula": "La8Cu3O16", "space_group": "P1", "property": "band gap", "method": {"name": "HSE06, without phonons or spin–orbit coupling", "program": "dft", "known_error": "In our tests on nine magnetic oxides of copper, HSE06's gap was always wider than the measured one, by 1.4 eV on average."}, "notes": ["HSE06 can hold up moments and open a false gap in a compound of more than divalent copper that is really a metal.", "The remaining notes are on the crystal's structure and ground state.", "r²SCAN can choose the wrong magnetic order, or give one to a crystal that really has none."], "values": {"band_gap_eV": 1.17, "gap_type": null, "least_direct_gap_eV": null, "sizes_of_the_largest_moments_within_atomic_spheres_μB": {"Cu": 0.6, "O": 0.1}}, "structure": {"cell": {"a": 7.092, "b": 7.483, "c": 8.355, "alpha": 116.67, "beta": 96.7, "gamma": 105.22}, "sites": [["La", "1a", 0, 0, 0], ["La", "1a", -0.0017, 0.4815, 0.9964], ["La", "1a", 0.0009, 0.2417, 0.4864], ["La", "1a", 0.0072, 0.7248, 0.4841], ["La", "1a", 0.5479, 0.2027, 0.1345], ["La", "1a", 0.5516, 0.6879, 0.1378], ["La", "1a", 0.5547, 0.449, 0.6226], ["La", "1a", 0.5581, 0.934, 0.6244], ["Cu", "1a", 0.2778, 0.7157, 0.8116], ["Cu", "1a", 0.2766, 0.2145, 0.8093], ["Cu", "1a", 0.2775, 0.9648, 0.3106], ["O", "1a", 0.2731, 0.8382, 0.0595], ["O", "1a", 0.2792, 0.7246, 0.3102], ["O", "1a", 0.2819, 0.4703, 0.8113], ["O", "1a", 0.2733, 0.96, 0.8094], ["O", "1a", 0.2805, 0.5954, 0.5697], ["O", "1a", 0.2734, 0.3367, 0.0536], ["O", "1a", 0.2755, 0.2052, 0.3111], ["O", "1a", 0.2821, 0.0897, 0.5591], ["O", "1a", 0.6428, 0.0979, 0.3965], ["O", "1a", 0.6454, 0.8563, 0.8952], ["O", "1a", 0.6348, 0.3466, 0.9043], ["O", "1a", 0.6499, 0.6065, 0.4044], ["O", "1a", 0.9047, 0.3286, 0.2191], ["O", "1a", 0.9107, 0.8222, 0.2163], ["O", "1a", 0.9104, 0.5675, 0.7111], ["O", "1a", 0.9204, 0.0864, 0.7212]], "relaxed_in": "r²SCAN", "starting_structure": "a calculated one from the Materials Project"}, "ground_state": {"method": "r²SCAN", "program": "dft", "energy_above_hull_meV_per_atom": 45, "band_gap_eV": 0.26, "magnetic_order": "antiferromagnetic"}, "notes_on_the_results": {"notes": ["Whether the gap is direct is left open, since the calculated cell, of 54 atoms, is nearly 8 copies of a smaller one, whose bands it folds together."]}, "run_times": {"this_property": ["HSE06 single point with band energies, 2 runs (54 atoms, 12 k-points, bands at 7 k-points, spin-polarised): 4.9 to 5.2 min each on 32 vCPUs (AMD EPYC)."]}}